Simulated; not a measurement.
{"material": "amorphous Al₂Zr₂O₇ on monolayer MoTe₂", "family": "amorphous insulators on monolayer channels", "design": {"channel": "MoTe2", "host": "Zr", "guest": "Al", "share": 0.5, "nitrogen": 0}, "what": "one periodic stack of amorphous Al₂Zr₂O₇ and monolayer MoTe₂, with two interfaces", "formula": "Al28Mo12Zr28H8O102Te24", "method": "A stack is periodic, with one perfect trigonal prismatic sheet of 12 formula units between the two faces of a film of the insulator. The film was melted and quenched alone by the learned potential PET-MAD, with every mass set to 25 u, and four hydrogens on each face, which extra anions balance (two H₂O in an oxide). Restraints kept it within 21 Å, the anions apart, and each hydrogen on an anion near its face. That potential, with D3's dispersion, laid the sheet on the film and set the stack's height. Then r²SCAN+rVV10 relaxed its atoms for up to about eight steps at Γ, and r²SCAN at one other k-point lined up the sheet and the film's middle by the potentials at their atoms. The insulator's edges are medians over 6 cells of the glass alone, which PET-MAD quenched and r²SCAN relaxed. They are from PBE0 with 1/ε∞ of exact exchange, in one snapshot of PET-MAD's zero-point and 300 K vibrations. The sheet is cut from the 2H crystal, as r²SCAN+rVV10 relaxes that. Its edges are the free sheet's in HSE06, each moved as spin–orbit coupling moves r²SCAN's. The code is our DFT code, but for the crystal, the spin–orbit shifts and the glass's ε∞, which are VASP's.", "check_against_measurements": {"summary": "This method failed its check, against 20 barriers for holes by photoemission on MoS₂ and WS₂ of one or more layers. A change of insulator was 1.31 eV off (root mean square), where 0.5 was allowed and predicting no change gives 1.28. The values were 1.0 eV off, and the worst, one each of TiO₂ and ZnO, 2.5 eV. Three changes of channel on silica were 0.95 eV off, against 0.57. Six conduction edges by internal photoemission were from 0.4 eV too low to 1.4 eV too high. These figures are from before hydrogen was tethered to the anions in the melt. The channel's gap, which the barrier for electrons subtracts, is unchecked, as are the density, the permittivity and the bonds.", "properties": {}}, "caveats": ["The barriers rest on the dipoles of the film's faces, which the potential and the assumed amount of hydrogen set, and the standard errors leave that out. The potential feels no long-range field, and nothing keeps a film unpolarised. So a stack's barriers are for the film's middle, between faces whose own can differ by 2 eV. An insulator that is grown on a sheet may meet it quite differently, and its screening of the sheet's gap isn't included.", "A stack has a gap if r²SCAN gives it over 0.3 eV at its one k-point. The others are averaged in, and the mean is unsound if they are the majority.", "By our own rule, a cell is partly crystallised if its cations' strongest Bragg peak is over half a perfect crystal's. Glassy ones have 0.15 to 0.4 of it, and some lie between.", "The hybrid's gaps of these glasses can miss those of real films by about 2 eV either way. Silica's is 9.9 eV against a measured 8.9 (Afanas'ev and Stesmans, 2000).", "The quick quench leaves defects in some films, such as molecules of water, or silicon with under four anions."], "this_stack": {"electron_barrier_ev": 1.428, "hole_barrier_ev": 3.531, "r2scan_gap_at_one_k_point_ev": 1.499}, "mean_of_all_stacks": {"electron_barrier_ev": 1.435, "hole_barrier_ev": 3.525, "percent_with_a_gap": 100.0}, "partly_crystallised": false, "strongest_bragg_peak_of_the_cations": 0.188, "closest_pair_across_without_hydrogen": {"atoms": "Te–O", "angstrom": 3.0}, "hydrogens_on_no_anion": 0, "quench_ps": 14.4, "structure_from_learned_potential": {"lattice_angstrom": [[12.271, 0.0, 0.0], [-6.135, 10.627, 0.0], [0.0, 0.0, 26.651]], "sites_fractional": [["Mo", 0.1584, 0.657, 0.075], ["Te", 0.8247, 0.323, 0.0066], ["Te", 0.8242, 0.3214, 0.1421], ["Mo", 0.3259, 0.9905, 0.0757], ["Te", 0.989, 0.6555, 0.0088], ["Te", 0.9913, 0.6565, 0.1424], ["Mo", 0.1583, 0.1588, 0.0759], ["Te", 0.8276, 0.8243, 0.0061], ["Te", 0.823, 0.8237, 0.1418], ["Mo", 0.325, 0.4901, 0.0733], ["Te", 0.9924, 0.1567, 0.0069], ["Te", 0.9895, 0.1565, 0.1421], ["Mo", 0.4915, 0.8236, 0.0738], ["Te", 0.1569, 0.4901, 0.0066], ["Te", 0.1592, 0.4899, 0.1413], ["Mo", 0.4912, 0.3225, 0.0745], ["Te", 0.159, 0.9926, 0.0099], ["Te", 0.1584, 0.9905, 0.1428], ["Mo", 0.6597, 0.6576, 0.0732], ["Te", 0.3241, 0.3217, 0.007], ["Te", 0.3263, 0.3259, 0.142], ["Mo", 0.8249, 0.9898, 0.074], ["Te", 0.4922, 0.6572, 0.006], ["Te", 0.4922, 0.656, 0.1399], ["Mo", 0.6584, 0.1566, 0.0741], ["Te", 0.3233, 0.824, 0.0072], ["Te", 0.3268, 0.8231, 0.1425], ["Mo", 0.824, 0.4878, 0.0752], ["Te", 0.4906, 0.1554, 0.0072], ["Te", 0.4931, 0.1573, 0.1422], ["Mo", 0.9905, 0.8237, 0.0755], ["Te", 0.6585, 0.4876, 0.0071], ["Te", 0.6577, 0.4915, 0.1409], ["Mo", 0.991, 0.3233, 0.0743], ["Te", 0.6585, 0.9899, 0.0065], ["Te", 0.6575, 0.9892, 0.1414], ["O", 0.7307, 0.7121, 0.7992], ["O", 0.5244, 0.9593, 0.5188], ["Zr", 0.858, 0.2046, 0.8475], ["O", 0.9776, 0.5252, 0.3945], ["Zr", 0.8722, 0.5349, 0.5892], ["Al", 0.4329, 0.9102, 0.5773], ["O", 0.783, 0.5077, 0.5293], ["O", 0.694, 0.6247, 0.4602], ["O", 0.2378, 0.6102, 0.3824], ["O", 0.6429, 0.8096, 0.5416], ["O", 0.2906, 0.0779, 0.5589], ["O", 0.7114, 0.2372, 0.8563], ["Zr", 0.6334, 0.2811, 0.8033], ["O", 0.868, 0.5995, 0.3181], ["Zr", 0.9056, 0.747, 0.6697], ["Al", 0.7456, 0.6149, 0.3993], ["O", 0.2273, 0.6351, 0.6439], ["Al", 0.4122, 0.0081, 0.3089], ["O", 0.7717, 0.3626, 0.7373], ["Zr", 0.1745, 0.2584, 0.3879], ["O", 0.0151, 0.5357, 0.7905], ["O", 0.7949, 0.7915, 0.7017], ["O", 0.0949, 0.9285, 0.4462], ["O", 0.2988, 0.5258, 0.7086], ["Al", 0.4163, 0.4425, 0.4854], ["Zr", 0.5337, 0.9088, 0.7715], ["Al", 0.6632, 0.7767, 0.6698], ["O", 0.3391, 0.8819, 0.4244], ["Zr", 0.1407, 0.0665, 0.7147], ["O", 0.373, 0.7266, 0.7623], ["Al", 0.3196, 0.5663, 0.7738], ["Zr", 0.4177, 0.3477, 0.7782], ["Zr", 0.1754, 0.0795, 0.5024], ["O", 0.4693, 0.5604, 0.4337], ["O", 0.0317, 0.2902, 0.5195], ["O", 0.2519, 0.9722, 0.3061], ["O", 0.2511, 0.0402, 0.8793], ["O", 0.1279, 0.7876, 0.3648], ["O", 0.2142, 0.4964, 0.82], ["O", 0.5174, 0.7924, 0.2368], ["O", 0.48, 0.5806, 0.5257], ["O", 0.2905, 0.8177, 0.5336], ["Al", 0.8198, 0.0381, 0.6828], ["Al", 0.7351, 0.588, 0.2924], ["O", 0.5792, 0.031, 0.6052], ["O", 0.2496, 0.2301, 0.752], ["O", 0.6384, 0.4301, 0.2669], ["O", 0.6331, 0.0124, 0.3964], ["O", 0.8807, 0.0103, 0.5709], ["O", 0.7557, 0.3531, 0.6193], ["O", 0.0131, 0.4349, 0.6898], ["O", 0.8988, 0.7407, 0.3963], ["O", 0.2964, 0.1271, 0.6601], ["Al", 0.9784, 0.6636, 0.3659], ["O", 0.8549, 0.7598, 0.599], ["O", 0.141, 0.8069, 0.8187], ["O", 0.1307, 0.1577, 0.5705], ["O", 0.8455, 0.8625, 0.489], ["Zr", 0.3042, 0.9922, 0.8152], ["O", 0.0822, 0.3526, 0.4139], ["O", 0.257, 0.3437, 0.6277], ["Al", 0.9437, 0.3096, 0.5678], ["Al", 0.9373, 0.4821, 0.7307], ["Al", 0.6777, 0.1231, 0.4438], ["O", 0.7085, 0.6853, 0.2537], ["O", 0.4313, 0.947, 0.8202], ["O", 0.1456, 0.0791, 0.3631], ["Al", 0.5102, 0.6854, 0.5747], ["Al", 0.3989, 0.8578, 0.48], ["O", 0.5892, 0.1944, 0.4544], ["Al", 0.7371, 0.9669, 0.3752], ["Al", 0.6934, 0.1851, 0.6263], ["O", 0.5684, 0.1888, 0.6673], ["O", 0.7922, 0.1887, 0.5745], ["O", 0.7351, 0.3106, 0.3448], ["Al", 0.1767, 0.3293, 0.5606], ["Zr", 0.6166, 0.7604, 0.2874], ["O", 0.8657, 0.0413, 0.8472], ["O", 0.7854, 0.1629, 0.6751], ["Zr", 0.3347, 0.2468, 0.6009], ["O", 0.3005, 0.3242, 0.5258], ["O", 0.0058, 0.965, 0.7644], ["O", 0.9925, 0.3548, 0.8761], ["O", 0.9872, 0.4669, 0.5715], ["Zr", 0.1625, 0.4489, 0.655], ["O", 0.2162, 0.4891, 0.5735], ["O", 0.0271, 0.2772, 0.6135], ["Zr", 0.4719, 0.2398, 0.4277], ["Al", 0.5826, 0.6937, 0.7826], ["Al", 0.7464, 0.6043, 0.8394], ["Al", 0.7704, 0.2115, 0.7347], ["Al", 0.685, 0.4853, 0.4812], ["Zr", 0.1624, 0.895, 0.5925], ["O", 0.8902, 0.2505, 0.778], ["O", 0.4333, 0.7694, 0.5951], ["O", 0.065, 0.8345, 0.9207], ["O", 0.3317, 0.928, 0.6226], ["O", 0.649, 0.5938, 0.347], ["Al", 0.003, 0.1213, 0.6086], ["O", 0.072, 0.1321, 0.4568], ["O", 0.4402, 0.2022, 0.8104], ["Al", 0.0487, 0.7326, 0.875], ["O", 0.5286, 0.3645, 0.7262], ["O", 0.8972, 0.0643, 0.3961], ["Zr", 0.4465, 0.4867, 0.3661], ["O", 0.646, 0.4478, 0.819], ["Zr", 0.3934, 0.7624, 0.3771], ["O", 0.141, 0.5735, 0.4833], ["O", 0.33, 0.3343, 0.4265], ["O", 0.829, 0.2716, 0.4324], ["Al", 0.1112, 0.5166, 0.4206], ["O", 0.9833, 0.077, 0.6726], ["Al", 0.8877, 0.8733, 0.5524], ["Zr", 0.6971, 0.9971, 0.5576], ["O", 0.5045, 0.3513, 0.3626], ["O", 0.7419, 0.4699, 0.4209], ["O", 0.7269, 0.6336, 0.9012], ["O", 0.7297, 0.9246, 0.3128], ["O", 0.4555, 0.9044, 0.6999], ["O", 0.6189, 0.1175, 0.7621], ["O", 0.5166, 0.3653, 0.6116], ["O", 0.7673, 0.9968, 0.7448], ["O", 0.7884, 0.5583, 0.6539], ["O", 0.0835, 0.9028, 0.6591], ["O", 0.0517, 0.9226, 0.5441], ["O", 0.4649, 0.7715, 0.4519], ["O", 0.9616, 0.6469, 0.7238], ["Zr", 0.4035, 0.0372, 0.6831], ["O", 0.4107, 0.8687, 0.318], ["O", 0.0922, 0.6136, 0.886], ["O", 0.5677, 0.7535, 0.7231], ["O", 0.5344, 0.6583, 0.637], ["O", 0.7648, 0.0758, 0.4863], ["Zr", 0.2334, 0.9539, 0.394], ["Zr", 0.5794, 0.2706, 0.3149], ["Al", 0.8222, 0.3913, 0.3973], ["O", 0.6158, 0.8342, 0.8147], ["O", 0.524, 0.3809, 0.4828], ["O", 0.4348, 0.1114, 0.363], ["O", 0.3124, 0.1023, 0.4525], ["O", 0.0587, 0.7007, 0.5875], ["O", 0.2723, 0.0031, 0.7409], ["O", 0.5153, 0.1267, 0.2693], ["O", 0.7142, 0.9228, 0.6414], ["Al", 0.0814, 0.49, 0.8407], ["O", 0.7187, 0.8295, 0.4077], ["Zr", 0.6105, 0.7337, 0.469], ["Zr", 0.832, 0.9208, 0.7938], ["O", 0.475, 0.6655, 0.3392], ["O", 0.9114, 0.6592, 0.8359], ["Zr", 0.6331, 0.3827, 0.6637], ["Zr", 0.9291, 0.9157, 0.425], ["Zr", 0.9415, 0.1983, 0.4562], ["O", 0.2758, 0.3732, 0.335], ["Zr", 0.3971, 0.7155, 0.6776], ["Al", 0.0167, 0.6817, 0.7849], ["O", 0.4516, 0.538, 0.7884], ["Zr", 0.1716, 0.6205, 0.5534], ["H", 0.6176, 0.4292, 0.2318], ["H", 0.1598, 0.0706, 0.3279], ["H", 0.1923, 0.8859, 0.2979], ["H", 0.471, 0.8272, 0.2536], ["H", 0.1066, 0.596, 0.92], ["H", 0.1274, 0.9204, 0.9106], ["H", 0.6506, 0.6309, 0.9117], ["H", 0.2951, 0.1219, 0.8945]]}, "structure_after_r2scan": {"lattice_angstrom": [[12.271, 0.0, 0.0], [-6.135, 10.627, 0.0], [0.0, 0.0, 26.651]], "sites_fractional": [["Mo", 0.0979, 0.6688, 0.0751], ["Te", 0.764, 0.3208, 0.0043], ["Te", 0.7642, 0.3184, 0.1456], ["Mo", 0.2796, 0.9871, 0.0753], ["Te", 0.9291, 0.6512, 0.0055], ["Te", 0.931, 0.654, 0.1455], ["Mo", 0.0977, 0.1714, 0.0752], ["Te", 0.7659, 0.8209, 0.0038], ["Te", 0.7649, 0.8226, 0.1446], ["Mo", 0.2801, 0.4861, 0.0733], ["Te", 0.931, 0.1543, 0.004], ["Te", 0.9297, 0.1536, 0.1451], ["Mo", 0.4168, 0.8046, 0.0749], ["Te", 0.0976, 0.4879, 0.013], ["Te", 0.0987, 0.4862, 0.1359], ["Mo", 0.4136, 0.3029, 0.075], ["Te", 0.0982, 0.9905, 0.0146], ["Te", 0.0975, 0.988, 0.1368], ["Mo", 0.5983, 0.6696, 0.0748], ["Te", 0.2638, 0.3186, 0.0037], ["Te", 0.2645, 0.3219, 0.1452], ["Mo", 0.7797, 0.9876, 0.0741], ["Te", 0.4328, 0.6547, 0.0037], ["Te", 0.4292, 0.6503, 0.1443], ["Mo", 0.5978, 0.1688, 0.0747], ["Te", 0.2649, 0.8204, 0.0051], ["Te", 0.2654, 0.82, 0.1454], ["Mo", 0.779, 0.4851, 0.0757], ["Te", 0.4305, 0.1527, 0.0047], ["Te", 0.4311, 0.1532, 0.1455], ["Mo", 0.9159, 0.8055, 0.0748], ["Te", 0.5961, 0.4848, 0.0146], ["Te", 0.5962, 0.4856, 0.1363], ["Mo", 0.9154, 0.3053, 0.0744], ["Te", 0.5979, 0.987, 0.0128], ["Te", 0.5981, 0.9871, 0.1365], ["O", 0.7396, 0.709, 0.7998], ["O", 0.5372, 0.9624, 0.5185], ["Zr", 0.8673, 0.2003, 0.8471], ["O", 0.9951, 0.5277, 0.3969], ["Zr", 0.8858, 0.5405, 0.588], ["Al", 0.4464, 0.913, 0.5774], ["O", 0.7992, 0.5265, 0.5283], ["O", 0.6987, 0.6211, 0.4508], ["O", 0.2516, 0.6136, 0.3817], ["O", 0.6511, 0.8106, 0.5399], ["O", 0.306, 0.0823, 0.559], ["O", 0.7188, 0.2307, 0.8539], ["Zr", 0.6406, 0.2769, 0.8023], ["O", 0.8627, 0.5902, 0.3309], ["Zr", 0.9206, 0.7491, 0.671], ["Al", 0.7629, 0.6073, 0.3918], ["O", 0.2376, 0.635, 0.6442], ["Al", 0.4329, 0.0141, 0.3094], ["O", 0.7818, 0.3627, 0.7355], ["Zr", 0.1906, 0.2616, 0.3877], ["O", 0.0223, 0.533, 0.7907], ["O", 0.8048, 0.7888, 0.7019], ["O", 0.1098, 0.9348, 0.4451], ["O", 0.309, 0.5247, 0.7087], ["Al", 0.4298, 0.4425, 0.4854], ["Zr", 0.5453, 0.9086, 0.7707], ["Al", 0.6746, 0.7763, 0.6699], ["O", 0.3519, 0.8853, 0.4239], ["Zr", 0.1543, 0.0653, 0.7144], ["O", 0.3837, 0.7258, 0.761], ["Al", 0.3283, 0.5653, 0.774], ["Zr", 0.4294, 0.3466, 0.7783], ["Zr", 0.1928, 0.0844, 0.5015], ["O", 0.4699, 0.5601, 0.4348], ["O", 0.0464, 0.2923, 0.5201], ["O", 0.2721, 0.9775, 0.3069], ["O", 0.2622, 0.0396, 0.8795], ["O", 0.1405, 0.7924, 0.3639], ["O", 0.2229, 0.4986, 0.8203], ["O", 0.5439, 0.7908, 0.2399], ["O", 0.4973, 0.5804, 0.526], ["O", 0.3031, 0.8244, 0.5338], ["Al", 0.831, 0.0386, 0.6823], ["Al", 0.7514, 0.5903, 0.2906], ["O", 0.5946, 0.0305, 0.6047], ["O", 0.2604, 0.2285, 0.7521], ["O", 0.6619, 0.4363, 0.2633], ["O", 0.6492, 0.0191, 0.3956], ["O", 0.8946, 0.0101, 0.57], ["O", 0.7672, 0.3557, 0.6165], ["O", 0.023, 0.4349, 0.6893], ["O", 0.9133, 0.7427, 0.3997], ["O", 0.3117, 0.1286, 0.6608], ["Al", 0.9954, 0.6662, 0.371], ["O", 0.8713, 0.7604, 0.5997], ["O", 0.1506, 0.8031, 0.8205], ["O", 0.1448, 0.1594, 0.5711], ["O", 0.8552, 0.8539, 0.4905], ["Zr", 0.3124, 0.9881, 0.8164], ["O", 0.0989, 0.3563, 0.4148], ["O", 0.2701, 0.3449, 0.6284], ["Al", 0.9575, 0.3131, 0.5677], ["Al", 0.9479, 0.4821, 0.7306], ["Al", 0.693, 0.1268, 0.4439], ["O", 0.7464, 0.7025, 0.2546], ["O", 0.4434, 0.9479, 0.8189], ["O", 0.1698, 0.0879, 0.3618], ["Al", 0.5209, 0.6867, 0.5738], ["Al", 0.4114, 0.8622, 0.4796], ["O", 0.6042, 0.1968, 0.4556], ["Al", 0.7542, 0.9741, 0.3757], ["Al", 0.7064, 0.1873, 0.6245], ["O", 0.5823, 0.1909, 0.665], ["O", 0.8061, 0.1909, 0.5732], ["O", 0.7532, 0.3128, 0.3442], ["Al", 0.19, 0.3303, 0.5606], ["Zr", 0.6446, 0.7643, 0.2907], ["O", 0.8776, 0.038, 0.8442], ["O", 0.7975, 0.1638, 0.6738], ["Zr", 0.3488, 0.249, 0.6019], ["O", 0.3137, 0.325, 0.5256], ["O", 0.0161, 0.9583, 0.7621], ["O", 0.0003, 0.3513, 0.875], ["O", 0.0002, 0.4704, 0.5701], ["Zr", 0.1728, 0.4482, 0.6549], ["O", 0.228, 0.4892, 0.5742], ["O", 0.0387, 0.2774, 0.6135], ["Zr", 0.4897, 0.2437, 0.4271], ["Al", 0.592, 0.691, 0.7833], ["Al", 0.7533, 0.5989, 0.8396], ["Al", 0.7793, 0.2112, 0.7331], ["Al", 0.6996, 0.4926, 0.4792], ["Zr", 0.179, 0.8976, 0.5915], ["O", 0.896, 0.246, 0.7773], ["O", 0.4391, 0.7668, 0.5932], ["O", 0.0671, 0.8337, 0.9211], ["O", 0.3479, 0.9338, 0.623], ["O", 0.6597, 0.6004, 0.3427], ["Al", 0.0155, 0.1217, 0.6084], ["O", 0.0913, 0.1401, 0.4573], ["O", 0.4495, 0.1994, 0.8092], ["Al", 0.0537, 0.7293, 0.877], ["O", 0.5374, 0.3592, 0.7252], ["O", 0.9139, 0.0668, 0.3976], ["Zr", 0.4613, 0.4919, 0.3668], ["O", 0.6515, 0.4435, 0.8173], ["Zr", 0.4085, 0.7654, 0.3764], ["O", 0.1624, 0.5787, 0.4839], ["O", 0.3465, 0.3327, 0.4259], ["O", 0.845, 0.2739, 0.4326], ["Al", 0.13, 0.5195, 0.4216], ["O", 0.9944, 0.0765, 0.6722], ["Al", 0.9045, 0.8736, 0.553], ["Zr", 0.7107, 0.9982, 0.5562], ["O", 0.5272, 0.3603, 0.3624], ["O", 0.7578, 0.4677, 0.4214], ["O", 0.7291, 0.6207, 0.9012], ["O", 0.7516, 0.932, 0.3139], ["O", 0.467, 0.903, 0.6988], ["O", 0.6246, 0.1167, 0.7581], ["O", 0.5301, 0.3699, 0.612], ["O", 0.7758, 0.994, 0.7436], ["O", 0.8042, 0.5601, 0.6539], ["O", 0.0978, 0.9035, 0.6583], ["O", 0.0681, 0.9262, 0.5434], ["O", 0.4783, 0.7763, 0.4514], ["O", 0.9749, 0.6482, 0.7242], ["Zr", 0.4197, 0.0403, 0.6847], ["O", 0.4281, 0.8731, 0.3179], ["O", 0.0936, 0.6076, 0.8877], ["O", 0.5784, 0.7499, 0.7231], ["O", 0.5442, 0.6616, 0.6365], ["O", 0.7792, 0.077, 0.4857], ["Zr", 0.249, 0.9596, 0.3932], ["Zr", 0.6, 0.2784, 0.3132], ["Al", 0.8391, 0.3926, 0.3971], ["O", 0.6251, 0.833, 0.8137], ["O", 0.5396, 0.3844, 0.4826], ["O", 0.4536, 0.1179, 0.363], ["O", 0.33, 0.1053, 0.4525], ["O", 0.0743, 0.7034, 0.5869], ["O", 0.2837, 0.0026, 0.7415], ["O", 0.5356, 0.1327, 0.2698], ["O", 0.7269, 0.9219, 0.641], ["Al", 0.0889, 0.4896, 0.8417], ["O", 0.732, 0.8361, 0.4084], ["Zr", 0.62, 0.7316, 0.4674], ["Zr", 0.842, 0.9163, 0.7921], ["O", 0.494, 0.6725, 0.3419], ["O", 0.9194, 0.658, 0.8357], ["Zr", 0.6473, 0.3851, 0.6634], ["Zr", 0.938, 0.9118, 0.4266], ["Zr", 0.9578, 0.2009, 0.4565], ["O", 0.2932, 0.3806, 0.3358], ["Zr", 0.408, 0.7137, 0.6775], ["Al", 0.0263, 0.6805, 0.786], ["O", 0.4599, 0.5364, 0.7884], ["Zr", 0.1874, 0.6246, 0.5544], ["H", 0.632, 0.4353, 0.2291], ["H", 0.1849, 0.0803, 0.3266], ["H", 0.2114, 0.8927, 0.2971], ["H", 0.4963, 0.8274, 0.2541], ["H", 0.0931, 0.5786, 0.9219], ["H", 0.131, 0.9196, 0.912], ["H", 0.6559, 0.5628, 0.9199], ["H", 0.3117, 0.1069, 0.9025]]}, "definitions": "The barrier for holes is the channel's valence edge less the insulator's, and that for electrons is the insulator's conduction edge less the channel's. By our own rule, the glass's valence edge passes over one filled level for every 20 anions, which in oxides usually puts it 0.2 to 0.7 eV under the highest, and with nitrogen can put it further. Its conduction edge passes over up to as many empty levels that are spread over fewer than ten atoms.", "run_times": ["r²SCAN and HSE06 on the channel in our DFT code, 2 runs (3 to 12 atoms): 17 to 235 s each on 16 vCPUs (AMD EPYC, Intel Xeon).", "melt, quench and vibrations of the glass with PET-MAD, 6 runs (110 atoms): 1,083 to 4,447 s each on 4 vCPUs (AMD EPYC, Intel Xeon).", "r²SCAN relaxation of the glass in our DFT code, 6 runs (110 atoms): 102 to 348 s each on 16 vCPUs (AMD EPYC, Intel Xeon).", "levels of the glass in our DFT code, once with HSE06 and twice with dielectric-dependent PBE0, 6 runs (110 atoms): 188 to 1,112 s each on 16 vCPUs (AMD EPYC, Intel Xeon).", "melt and quench of the film with PET-MAD, 16 runs (166 atoms): 1,392 to 5,990 s each on 4 vCPUs (AMD EPYC, Intel Xeon).", "relaxation of the sheet on the film with PET-MAD and D3, 16 runs (202 atoms): 452 to 1,607 s each on 4 vCPUs (AMD EPYC).", "r²SCAN+rVV10 relaxation of the stack in our DFT code, 16 runs (202 atoms): 108 to 509 s each on 16 vCPUs (AMD EPYC, Intel Xeon)."]}